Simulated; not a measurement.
{"formula": "ScZr2Al2", "space_group": "P4/mbm", "property": "Bader charges", "method": {"name": "r²SCAN, with Bader's analysis of the density", "program": "our DFT code", "known_error": "In our tests on over 100 crystals, our DFT code's and VASP's mean charges of an element differed by 0.01 e in the median, and by about 0.3 e at most, in perchlorates, where our DFT code's match a calculation with all the electrons."}, "notes": ["A Bader charge is not an oxidation state: in a salt it's usually smaller, and in an alloy it also counts how the atoms share the space.", "Our own script averages the atoms' charges, and gives any maximum of the density on a bond between two like atoms of a non-metal or metalloid to those atoms.", "Electrons between the atoms, as in an electride, count as an atom's unless the density has a maximum there."], "caution": "The crystal's structure or ground state is in some doubt; see the notes after the results.", "structure": {"cell": {"a": 7.689, "c": 3.518}, "sites": [["Sc", "2a", 0, 0, 0], ["Zr", "4h", 0.1758, 0.6758, 0.5], ["Al", "4g", 0.3788, 0.8788, 0]], "relaxed_in": "r²SCAN", "starting_structure": "a calculated one from the Alexandria database"}, "values": {"mean_charges_e": {"Sc": 1.31, "Zr": 0.75, "Al": -1.41}, "mean_basin_volumes_Å3": {"Sc": 14.0, "Zr": 20.3, "Al": 24.7}}, "ground_state": {"method": "r²SCAN", "program": "our DFT code", "energy_above_hull_meV_per_atom": 61, "magnetic_order": "ferromagnetic", "kind_of_order_is_decided_in_this_method": false}, "notes_on_the_results": {"notes": ["The remaining notes are on the crystal's structure and ground state.", "The magnetic order is undecided, since the lowest states are too close to rank with confidence. DFT often gives a metal weak moments that the real one lacks, so this one's may not be real."]}, "run_times": {"this_property": ["Our DFT code, r²SCAN single point with Bader charges (10 atoms, 448 k-points, spin-polarised): 25 s on 16 vCPUs (Intel Xeon)."]}}